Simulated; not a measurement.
{"formula": "C14H10O8", "space_group": "C2/c", "property": "relaxed structure and formation energy", "method": {"name": "r²SCAN+rVV10", "program": "dft", "known_error": "On molecular and organic crystals with hydrogen in our tests, none with a Hubbard U, it put 14 formation energies 0.1 eV per atom below their measured enthalpies, and made volumes 5% too small, on average. Its competing phases and elements may have used any of our builds. Put on one zero, their energies agreed within 0.13 meV per atom in nine of ten, but about one magnetic run in fifty ended in another state."}, "notes": ["The hull is built from a list of measured and predicted phases of these elements, in the same method. Most of those were relaxed by a learned potential and then loosely by DFT, which in a few left the potential's cell as it was.", "The formation energy leaves out zero-point energy, which matters with so much hydrogen.", "The cohesive energy is relative to free atoms, and not to free molecules.", "An organic compound can lie far above the hull and still keep, since its bonds change only over high barriers.", "The groups are judged by their atoms' distances, and leave out bonds to metals.", "A label such as C1 counts that element's sites, in the structure's order.", "The formation energy is relative to graphite, H₂ molecules and O₂ molecules.", "Our list of phases has no other structure of this formula, so none was compared."], "caution": "Some of these results are doubtful; see the notes after them.", "values": {"formation_energy_eV_per_atom": -0.446, "energy_above_hull_meV_per_atom": 248, "cohesive_energy_eV_per_atom": 5.26, "band_gap_eV": 1.24, "gap_is_direct": false, "least_direct_gap_eV": 1.26, "density_g_per_cm3": 1.64, "volume_Å3_per_atom": 9.68, "magnetic_order": "none", "covalent_groups_of_non_metals_per_formula_unit": {"C14H10O8": 1}, "dimensions_of_bonding": 0, "is_polar": false, "nearest_neighbours_Å": {"H–O": 0.99, "C–H": 1.09, "C–O": 1.23, "C–C": 1.36}, "neighbours": {"C1 and C2": "3 C at 1.36 to 1.49 Å", "C3": "3 H at 1.09 Å and 1 C at 1.49 Å", "C4, C5, C6 and C7": "1 O at 1.23 to 1.32 Å and 2 C at 1.36 to 1.51 Å", "H1, H2 and H3": "1 C at 1.09 Å", "H4 and H5": "1 O at 0.99 Å, facing 1 O at 1.80 Å (O–H···O 146 to 148°)", "O1 and O3": "1 C at 1.23 Å", "O2 and O4": "1 H at 0.99 Å and 1 C at 1.31 to 1.32 Å"}, "lowest_mixture_of_other_formulas": [{"formula": "H2O", "space_group": "R-3", "share_of_atoms": 0.469, "formation_energy_eV_per_atom": -1.067, "structure_is_from": "the Materials Project"}, {"formula": "C", "share_of_atoms": 0.391}, {"formula": "CO2", "space_group": "Pa-3", "share_of_atoms": 0.141, "formation_energy_eV_per_atom": -1.384, "structure_is_from": "the Materials Project"}], "energy_above_that_mixture_meV_per_atom": 248}, "structure": {"cell": {"a": 12.074, "b": 7.935, "c": 13.63, "beta": 108.42}, "sites": [["C", "8f", 0.0095, 0.2412, 0.3059], ["C", "8f", 0.0472, 0.2134, 0.5311], ["C", "8f", 0.0591, 0.1978, 0.643], ["C", "8f", 0.0491, 0.3054, 0.0365], ["C", "8f", 0.0669, 0.3123, 0.151], ["C", "8f", 0.1081, 0.1528, 0.3738], ["C", "8f", 0.1224, 0.1409, 0.4874], ["H", "8f", 0.0266, 0.2064, 0.8465], ["H", "8f", 0.1009, 0.0792, 0.6744], ["H", "8f", 0.113, 0.2988, 0.6886], ["H", "8f", 0.2036, 0.4395, 0.1632], ["H", "8f", 0.2565, 0.0045, 0.5003], ["O", "8f", 0.1211, 0.381, 0.0055], ["O", "8f", 0.1602, 0.3925, 0.2071], ["O", "8f", 0.1811, 0.0795, 0.3432], ["O", "8f", 0.2125, 0.0524, 0.5435]], "relaxed_in": "r²SCAN+rVV10", "before_relaxation": {"source": "a measured one from the Crystallography Open Database", "space_group": "C2/c", "cell": {"a": 11.998, "b": 8.298, "c": 13.763, "beta": 105.99}, "sites": [["C", "8f", 0.0068, 0.2298, 0.305], ["C", "8f", 0.0411, 0.2202, 0.5257], ["C", "8f", 0.0527, 0.2204, 0.6367], ["C", "8f", 0.0544, 0.3056, 0.0416], ["C", "8f", 0.0693, 0.3034, 0.1536], ["C", "8f", 0.1029, 0.1438, 0.3722], ["C", "8f", 0.115, 0.1437, 0.4836], ["H", "8f", 0.0229, 0.2215, 0.8525], ["H", "8f", 0.0936, 0.1254, 0.6668], ["H", "8f", 0.095, 0.3144, 0.6669], ["H", "8f", 0.1965, 0.4229, 0.1744], ["H", "8f", 0.2377, 0.0135, 0.5042], ["O", "8f", 0.1258, 0.3814, 0.0115], ["O", "8f", 0.1601, 0.382, 0.2105], ["O", "8f", 0.1745, 0.0688, 0.3419], ["O", "8f", 0.2045, 0.0605, 0.5407]]}}, "measured": ["Measured at an unlisted temperature: a = 11.998 Å, b = 8.298 Å, c = 13.763 Å and β = 105.99° (He et al., Acta Crystallographica E, 2012; COD 2234466). The relaxed volume is 5.9% smaller. In the measured cell, the relaxed fractional coordinates put every atom but H within 0.22 Å of its measured place, and every H within 0.41 Å. A measured place of H is often rough, above all where it was found with X-rays, which hardly see H and put it too near the atom that it is bonded to."], "notes_on_the_results": {"notes": ["DFT reaches this structure both by itself and after a learned potential has taken the relaxation's first steps. No distortion of lower symmetry was looked for, except any that an order of spins or orbitals brings, so the crystal may be unstable against one.", "Its volume ends 6% smaller than in the measured structure from which it began. The calculation leaves out thermal and zero-point expansion.", "The strongest bonds, judged by their lengths, form separate C₁₄H₁₀O₈ groups, and the shortest contact between those is H–O at 1.80 Å. Between atoms other than H it is O–O at 2.68 Å.", "No moments survive from a start with parallel spins.", "The band gap is indirect, from the zone-boundary point k = (0.5, 0.5, 0) to a point near k = (0.59, 0.21, −0.3). At their nearest, the two edges' k-points lie 0.27 Å⁻¹ apart. The least direct gap lies at a point near k = (0.44, 0.43, −0.02). Here k is in the reciprocal axes of the conventional cell.", "In our tests on crystals of molecules, so narrow a gap in r²SCAN+rVV10 was typically 25 to 40% narrower than HSE06's, which may itself be too narrow."]}, "run_times": {"relaxation_and_ground_state": ["The learned potential PET-MAD, first guess at the structure, which DFT may not use (64 atoms): 40 s on 4 vCPUs (AMD EPYC).", "r²SCAN+rVV10 single point, 2 runs (64 atoms, 18 k-points, spin-polarised): 8 to 14 s each on 16 vCPUs.", "r²SCAN+rVV10 relaxation, 4 runs (64 atoms): from 27 s (75 k-points, 2 steps) to 49 s (18 k-points, 15 steps) on 16 vCPUs (Intel Xeon), summing to 2.5 min.", "r²SCAN+rVV10 single point with band energies, 3 runs (64 atoms, 18 k-points): from 17 s (bands at 32 k-points) to 23 s (bands at 52 k-points) on 16 vCPUs (Intel Xeon), summing to 62 s.", "Together these used 66 vCPU-minutes."]}}